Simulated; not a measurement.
{"formula": "Co2Zn", "space_group": "I4/mmm", "property": "magnetocrystalline anisotropy and orbital moments", "method": {"name": "r²SCAN with spin–orbit coupling, in the projected form, by second variation, summed by tetrahedra", "program": "dft", "known_error": "On 20 ferromagnetic metals in our tests, given their measured structures and orders, it had the measured easy direction for 16 and the anisotropy constant within a factor of two for 10, but another order can reverse its sign. r²SCAN has no unique form for spins that can tilt. On 60 random magnets with small cells, in the DFT code but with smearing, older PAW data and coarser k-meshes, the spin–orbit part in its multicollinear form, which we trust less, differed from the projected form's by a median of 21%, and had the other sign for 6. In the projected form, second variation came within 10% of self-consistent runs for 56 of the 58 of those that had both."}, "notes": ["The anisotropy is for 0 K, and includes the dipolar energy. We haven't tested the orbital moments against measurements.", "The remaining notes are on the crystal's structure and ground state.", "r²SCAN puts the magnetic metals Cr, Fe and Co too low in energy beside many of their compounds, so one that has been made can seem unstable, most of all where that element is among its competing phases.", "r²SCAN can give a metal moments that are too large, or that the real one lacks, and can choose the wrong order."], "caution": "The crystal's structure or ground state is in some doubt; see the notes after the results.", "structure": {"cell": {"a": 2.857, "c": 8.615}, "sites": [["Co", "4e", 0, 0, 0.3201], ["Zn", "2a", 0, 0, 0]], "relaxed_in": "r²SCAN", "starting_structure": "a calculated one from the Alexandria database"}, "values": {"anisotropy_constant_MJ_per_m3": -2.25, "anisotropy_energy_meV_per_magnetic_atom": -0.25, "easy_plane_at_right_angles_to": "c", "direction_is_clear_of_the_k_point_error": true, "field_that_turns_it_out_of_the_plane_T": 4.9, "spin_magnetisation_T": 1.14, "orbital_moments_μB": {"spins along c": {"Co": 0.072}, "spins along a": {"Co": 0.082}}}, "ground_state": {"method": "r²SCAN", "program": "dft", "energy_above_hull_meV_per_atom": 58, "magnetic_order": "ferromagnetic"}, "notes_on_the_results": {"notes": ["Spin–orbit coupling is added to the collinear state by second variation. In r²SCAN the spin moments within atomic spheres are Co 1.86, Zn −0.06 μB.", "The spins lie in the plane at right angles to c. Along c they cost 0.246 meV per magnetic atom more, so K = −2.25 MJ/m³, to within about 0.07 from the k-points and how they are summed.", "In meV per magnetic atom, the energy along a less that along c is made of −0.211 from spin–orbit coupling in second variation with smearing, −0.016 from removing the smearing and −0.020 from the dipolar fields between the atoms (without a sample's shape). Half the change in each element's spin–orbit energy is Co −0.218, Zn +0.006. That splits what two elements cause together equally between them, and would add up to the first part if second order were exact.", "Orbital moments are means over a site's atoms, projected on orthogonalised (Löwdin) atomic orbitals, in second variation, and positive where parallel to the atom's spin.", "As a magnet it has no easy axis, and so no magnetic hardness.", "The dipolar part is summed over the spin density of the run without spin–orbit coupling. It leaves out each atom's field on itself, taking an atom to be all the points that lie nearest to it.", "In its projected form, r²SCAN sees the spin density only along the direction that is being tested, so a tilt of the spins away from that direction has no exchange field.", "The finest k-mesh has 9,000 points. The directions' energies are summed on it by tetrahedra, which have no smearing but converge more slowly with the k-mesh. The density, the spin and orbital moments and the elements' shares have a Gaussian smearing of 0.1 eV. The PAW data and the cutoff, of 561 eV, are the defaults of the DFT code.", "The remaining notes are on the crystal's structure and ground state.", "The crystal's relaxation moved far from the starting structure.", "The crystal's relaxation began in space group Immm with 3 atoms in the primitive cell, and ended within 0.03 Å of the higher symmetry of space group I4/mmm.", "Another structure of this formula, one from Alexandria in space group I4/mmm too, with much the same sites but 2% smaller in volume, lies 8 meV per atom below the crystal."]}, "run_times": {"this_property": ["r²SCAN single point (3 atoms, 1,125 k-points, spin-polarised): 9 s on 4 vCPUs (Intel Xeon).", "NumPy and SciPy, dipolar sum over the spin density: 1 s on 4 vCPUs (Intel Xeon).", "r²SCAN single point with force-theorem magnetic anisotropy, continued from the converged state (3 atoms, 1,125 k-points, 9,000-point k-mesh for the non-self-consistent bands, spin-polarised): 64 s on 4 vCPUs (Intel Xeon).", "Together these used 4.9 vCPU-minutes."]}}